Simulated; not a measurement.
{"title": "HF breaking its H–F bond, on bare Ni(111)", "sort": "an etchant's dissociation", "process": "chemical etching, by neutral molecules or atoms in a vacuum, with no ions, light or solvent", "equation": "the surface + HF(g) → F (on 3 Ni) + H (on 3 Ni)", "notation": "A star marks an atom that is bound to the rest of the solid, a dot a dangling bond, and (g) one molecule or atom in the gas.", "surface": "bare Ni(111).", "molecules": ["HF, hydrogen fluoride"], "series": [{"series": "A molecule breaks one of its bonds on a bare surface (the surface: bare Ni(111))", "what_changes": "the etchant", "here": "HF"}, {"series": "A molecule breaks one of its bonds on a bare surface (the etchant: HF)", "what_changes": "the surface and its site", "here": "bare Ni(111)"}], "method": {"slab": "The slab was cut from the bulk crystal, with 4 atomic layers. The lowest 2 are held at the bulk's places. For this record DFT relaxed all but the 32 held atoms of the slab's 64 (Ni₆₄), in a periodic cell of 9.80 by 9.80 Å at 120° (0.83 nm²) that is 22.5 Å high.", "dft": "Plane-wave PAW DFT, with a cutoff of 570 eV (around which the plane waves fade out), a 3×3 mesh of k-points shifted from Γ by 0.5 and 0.5 of a step, Gaussian smearing of 0.2 eV and a dipole correction. Each gas is one molecule in a box, at the same cutoff. Structures were converged on r²SCAN+rVV10's own forces, to 0.03 eV/Å unless a doubt says otherwise, by our optimiser, in which a learned potential only chooses the next point. Each energy is then a single point with a search for lower electronic states, magnetic ones included. That search keeps the metal's magnetic order.", "search": "Paths were searched with the potential PET-MAD (PET-MAD-S 1.6, learned from r²SCAN without spin), with D3(BJ) added. From 1 choice of reacting atoms it relaxed 105 poses with the bonds half made, tried to climb from 11 of them to saddles, and drove the bonds from 10 other starts, and found 15 paths, repeats included. 3 of the lowest paths were then tried in DFT. The record gives one that runs downhill from the gas if there is one, and otherwise the lowest, preferring those without side reactions. Each saddle has a negative curvature in DFT, and was followed down on both sides. A lower path, or another reaction altogether, may exist. Any barrier between the gas and the path's start wasn't searched for in DFT. Beside those counts, a second search from 29 new starts, with another learned potential, offered DFT one further path. The path that is given came from it. The lowest product was sought from poses of the whole gas, and then by 357 relaxations in another learned potential, with the fragments set down at random sites or as in like cases' products. DFT relaxed 4 of the forms that those searches gave. The times that are listed leave out those searches' runs on the potentials.", "zero_point_terms": "They are harmonic, from the vibrations of 4 atoms at and around the reacting bonds, with all the others held."}, "known_errors": ["This sort of step hasn't been checked against measurements. Where 17 saddles from the same search were set against experiments, mostly for small molecules on silicon and metals, r²SCAN+rVV10's energy from the gas was off by 0.38 eV on average (70% of their mean size), and too low in 16. In a related check of 14 measured bonds of H, O, Cl and I atoms to metals, r²SCAN+rVV10 overbound by a mean 12% (28% in the four with a halogen), where RPBE erred by 5%.", "In a random 44 steps with a whole barrier, a harder search from another seed moved that by a mean 0.04 eV (3%), and lowered no highest saddle by over 0.05 eV, but in two it found only a barrier 0.3 or 0.5 eV (5 or 48%) higher. Of eight with a partial or stray path, it lowered one by 1.05 eV (75% of those barriers' mean). Of 11 with no barrier, it gave a saddle in one. ", "Energies are electronic ones, extrapolated to no smearing, with no zero-point, thermal or entropy terms and no spin–orbit coupling. They hold for this slab and coverage, and the slab's size wasn't varied for this case."], "reacting_bonds": {"mechanism_searched": "One H–F bond parts. The halves were drawn towards open atoms of the surface, but are free to end anywhere, or to part further.", "site_and_mechanism": "with F drawn to Ni and H to Ni", "bonds_to_break": ["F65–H66"], "pairs_that_the_search_drew_together": ["Ni49–F65", "Ni50–H66"]}, "outcome": "One saddle was found on the path.", "values": [{"quantity": "barrier", "definition": "The energy of the saddle less that of the path's start.", "eV": {"r²SCAN+rVV10": 0.48, "rev-vdW-DF2": 0.51, "RPBE": 0.63}, "agreement": "The slab's 2 methods with dispersion span 0.03 eV, or 6% of r²SCAN+rVV10's value.", "zero_point_term_to_add_eV": {"r²SCAN+rVV10": -0.16}}, {"quantity": "saddle's energy from the gas", "definition": "The energy of the saddle less that of the reactants apart. It's negative where the saddle lies below the gas's level.", "eV": {"r²SCAN+rVV10": 0.22, "rev-vdW-DF2": 0.39, "RPBE": 0.76}, "zero_point_term_to_add_eV": {"r²SCAN+rVV10": -0.13}}, {"quantity": "reverse barrier", "definition": "The energy of the saddle less that of the path's end.", "eV": {"r²SCAN+rVV10": 1.41, "rev-vdW-DF2": 1.03, "RPBE": 0.91}, "agreement": "The slab's 2 methods with dispersion span 0.38 eV, or 27% of r²SCAN+rVV10's value.", "zero_point_term_to_add_eV": {"r²SCAN+rVV10": -0.11}}, {"quantity": "largest rise", "definition": "Each method's own largest rise from one state to a later one, between the reactants and the products, among the states that it calculated. In r²SCAN+rVV10 it's from the path's start to the saddle.", "eV": {"r²SCAN+rVV10": 0.48, "rev-vdW-DF2": 0.51, "RPBE": 0.76}, "agreement": "The slab's 2 methods with dispersion span 0.03 eV, or 6% of r²SCAN+rVV10's value.", "zero_point_term_to_add_eV": {"r²SCAN+rVV10": -0.16}}, {"quantity": "adsorption energy", "definition": "The energy of the path's start less that of the reactants apart. It's negative where the gas binds, before it reacts. Only places near the reacting sites were searched.", "eV": {"r²SCAN+rVV10": -0.26, "rev-vdW-DF2": -0.12, "RPBE": 0.13}, "zero_point_term_to_add_eV": {"r²SCAN+rVV10": 0.03}}, {"quantity": "reaction energy", "definition": "The energy of the path's end less that of the reactants apart. It's negative where the step releases energy. The product is the minimum in which this path ends, and may not be the lowest.", "eV": {"r²SCAN+rVV10": -1.19, "rev-vdW-DF2": -0.64, "RPBE": -0.14}, "zero_point_term_to_add_eV": {"r²SCAN+rVV10": -0.02}}], "rate_constants": {"about": "log₁₀ of rates in s⁻¹ over one saddle at one site, by harmonic transition-state theory. Each takes its method's energies, and r²SCAN+rVV10's quantum vibrations of the atoms that the zero-point terms cover, with those under 50 cm⁻¹ raised to that. The spread is that of the methods with dispersion. It isn't the whole error, since tunnelling, other paths, anharmonic motion and the other atoms' entropy are left out. None is given where a barrier is too low for the theory, or from a molecule that the method binds by under 3kT. They haven't been checked against measurements, and aren't rates of growth or etching.", "tables": [{"of": "From the gas over the saddle. It's for a free site and an ideal gas at 1 Torr, and holds while adsorbed molecules mostly desorb again. None is given where they would mostly fill the site.", "rates": [{"celsius": 25, "log10_per_second": {"r²SCAN+rVV10": 1.8, "rev-vdW-DF2": -1.2, "RPBE": -7.4}, "spread_in_decades": 3.0}, {"celsius": 250, "log10_per_second": {"r²SCAN+rVV10": 2.5, "rev-vdW-DF2": 0.8, "RPBE": -2.8}, "spread_in_decades": 1.7}, {"celsius": 600, "log10_per_second": {"r²SCAN+rVV10": 3.0, "rev-vdW-DF2": 2.0, "RPBE": -0.2}, "spread_in_decades": 1.0}]}, {"of": "From the path's start over the saddle. The molecule can desorb instead, so this doesn't rank gases by how readily they react.", "rates": [{"celsius": 25, "log10_per_second": {"r²SCAN+rVV10": 6.5, "rev-vdW-DF2": 5.9, "RPBE": null}, "spread_in_decades": 0.6}, {"celsius": 250, "log10_per_second": {"r²SCAN+rVV10": 8.8, "rev-vdW-DF2": null, "RPBE": null}}, {"celsius": 600, "log10_per_second": {"r²SCAN+rVV10": 10.0, "rev-vdW-DF2": null, "RPBE": null}}]}, {"of": "Backwards from the path's end over the saddle.", "rates": [{"celsius": 25, "log10_per_second": {"r²SCAN+rVV10": -8.8, "rev-vdW-DF2": -2.4, "RPBE": -0.3}, "spread_in_decades": 6.4}, {"celsius": 250, "log10_per_second": {"r²SCAN+rVV10": 1.0, "rev-vdW-DF2": 4.6, "RPBE": 5.9}, "spread_in_decades": 3.6}, {"celsius": 600, "log10_per_second": {"r²SCAN+rVV10": 6.3, "rev-vdW-DF2": 8.5, "RPBE": 9.2}, "spread_in_decades": 2.2}]}]}, "notes": ["A separate search over sites and conformers found no product of this equation alone that lies more than 0.05 eV below this path's."], "states": {"about": "All of these are r²SCAN+rVV10's, unless a key names another method. An atom's number is its place in the cell, and a bonded neighbour is any atom within about 1.3 times the sum of the covalent radii, which at a saddle can be a mere contact. Energies count from the surface before the step, with any arriving gas far away. An imaginary wavenumber is from DFT's curvature along a direction that the optimiser's model gave, so its size is a lower limit. Stiff vibrations are the harmonic ones above 1300 cm⁻¹, of the atoms around the reacting bonds alone. Atoms' moments are Hirshfeld's. Where a molecule has no bound empty level, its LUMO is a state of its box. A d band's centre is taken from 10 eV below the Fermi level to 5 eV above. The dipole is the whole cell's, and is positive where its positive end is on top.", "in_order": [{"state": "the surface before the step", "is": "a minimum", "bonded_neighbours_Å": {"Ni49": "9 Ni at 2.44 to 2.45", "Ni50": "9 Ni at 2.44 to 2.45"}, "bader_charges_e": {"Ni49": -0.03, "Ni50": -0.03}, "moments_muB": {"cell": 50.64, "Ni49": 0.81, "Ni50": 0.81}, "work_function_eV": 4.99, "d_band_centres_from_the_fermi_level_eV": {"Ni49": -1.93, "Ni50": -1.93}, "cell's_moment_by_method_muB": {"r²SCAN+rVV10": 50.6, "rev-vdW-DF2": 41.1, "RPBE": 41.9}, "dipole_e_Å": 0.0}, {"state": "the arriving gas", "is": "a molecule of HF", "lengths_Å": {"F65–H66": 0.92}, "stiff_vibrations_per_cm": [4095], "bonded_neighbours_Å": {"F65": "H66 0.92", "H66": "F65 0.92"}, "bader_charges_e": {"F65": -0.72, "H66": 0.72}, "homo_lumo_gap_eV": {"r²SCAN+rVV10": 9.73}}, {"state": "the path's start", "is": "a minimum", "energy_eV": -0.26, "lengths_Å": {"F65–H66": 0.94, "Ni49–F65": 2.36, "Ni50–H66": 2.82}, "stiff_vibrations_per_cm": [3753], "bonded_neighbours_Å": {"Ni49": "9 Ni at 2.46 to 2.48", "Ni50": "9 Ni at 2.43 to 2.47", "F65": "H66 0.94", "H66": "F65 0.94"}, "bader_charges_e": {"Ni49": 0.11, "Ni50": -0.07, "F65": -0.75, "H66": 0.71, "sum over the atoms from the gas": -0.04}, "moments_muB": {"cell": 50.59, "Ni49": 0.87, "Ni50": 0.77, "F65": 0.01, "H66": 0.0}, "work_function_eV": 4.93, "dipole_e_Å": 0.03}, {"state": "the saddle", "is": "a saddle", "energy_eV": 0.22, "lengths_Å": {"F65–H66": 1.34, "Ni49–F65": 1.97, "Ni50–H66": 1.8}, "imaginary_wavenumber_per_cm": 998, "bonded_neighbours_Å": {"Ni49": "F65 1.97, 9 Ni at 2.45 to 2.50", "Ni50": "H66 1.80, 9 Ni at 2.43 to 2.49", "F65": "Ni49 1.97", "H66": "Ni54 1.80, Ni50 1.80"}, "bader_charges_e": {"Ni49": 0.27, "Ni50": 0.0, "F65": -0.65, "H66": 0.13, "sum over the atoms from the gas": -0.52}, "moments_muB": {"cell": 50.36, "Ni49": 0.85, "Ni50": 0.65, "F65": 0.01, "H66": -0.02}, "work_function_eV": 5.44, "dipole_e_Å": -0.21, "other_bonds_since_the_reactants": "Ni54–H66 formed"}, {"state": "the path's end", "is": "a minimum", "energy_eV": -1.19, "lengths_Å": {"F65–H66": 2.71, "Ni49–F65": 2.04, "Ni50–H66": 1.71}, "bonded_neighbours_Å": {"Ni49": "H66 1.75, F65 2.04, 9 Ni at 2.44 to 2.54", "Ni50": "H66 1.71, 9 Ni at 2.41 to 2.50", "F65": "Ni64 1.99, Ni61 2.02, Ni49 2.04", "H66": "Ni54 1.66, Ni50 1.71, Ni49 1.75"}, "bader_charges_e": {"Ni49": 0.29, "Ni50": 0.05, "F65": -0.69, "H66": -0.29, "sum over the atoms from the gas": -0.98}, "moments_muB": {"cell": 50.18, "Ni49": 0.86, "Ni50": 0.63, "F65": 0.09, "H66": 0.0}, "work_function_eV": 5.2, "dipole_e_Å": -0.1, "other_bonds_since_the_reactants": "Ni49–H66, Ni54–H66, Ni61–F65 and Ni64–F65 formed"}]}, "structures": {"about": "Positions in Å of the reacting groups and the atoms that hold them, with the vacuum along +z. The minima and saddles are r²SCAN+rVV10's. The slab is periodic in its plane, so two bonded atoms may be printed a cell apart.", "the path's start": "Ni49 0.01 5.65 12.03; Ni50 -1.22 7.79 11.96; Ni54 1.24 7.79 11.96; Ni61 -2.45 5.65 11.97; Ni64 -1.22 3.52 11.97; F65 0.00 5.85 14.39; H66 0.10 6.77 14.24", "the saddle": "Ni49 0.01 5.63 12.06; Ni50 -1.21 7.80 11.98; Ni54 1.23 7.80 11.98; Ni61 -2.46 5.65 11.97; Ni64 -1.23 3.51 11.97; F65 0.01 6.11 13.97; H66 0.01 7.17 13.14", "the path's end": "Ni49 0.05 5.67 12.08; Ni50 -1.22 7.83 11.98; Ni54 1.26 7.80 11.99; Ni61 -2.49 5.67 12.02; Ni64 -1.22 3.48 12.02; F65 -1.27 4.88 13.43; H66 0.04 7.20 12.95"}, "run_times": ["search for the step's paths with the learned potential PET-MAD and D3(BJ) (66 atoms): 1,875 s on 16 vCPUs (AMD EPYC).", "starts for a second search with the learned potential PET-MAD and D3(BJ) (66 atoms): 216 s on 8 vCPUs (AMD EPYC).", "searches for saddles and their ends with a learned potential, and not DFT (66 atoms): 18 s on one shared H100.", "single points on a second search's paths with the learned potential PET-MAD and D3(BJ) (66 atoms): 30 s on 4 vCPUs (AMD EPYC).", "r²SCAN+rVV10 relaxation, with the learned potential PET-MAD choosing the steps, 7 runs (64 to 66 atoms): 477 to 1,003 s each on 16 vCPUs (AMD EPYC, AMD EPYC 9755, Intel Xeon, Intel Xeon 6975P-C).", "r²SCAN+rVV10 single point, with a search for lower electronic states, 10 runs (64 to 66 atoms): 370 to 807 s each on 16 vCPUs (AMD EPYC, AMD EPYC 9755, Intel Xeon, Intel Xeon 6975P-C).", "r²SCAN+rVV10 relaxation of a molecule in the DFT code, with the learned potential PET-MAD choosing the steps (2 atoms): 11 s on 8 vCPUs (AMD EPYC).", "r²SCAN+rVV10 single point of a molecule in the DFT code, with a search for lower electronic states (2 atoms): 17 s on 8 vCPUs (AMD EPYC).", "r²SCAN+rVV10 search for saddles and their ends in the DFT code, with the learned potential PET-MAD choosing the steps (66 atoms): 6,607 s on 16 vCPUs (Intel Xeon).", "rev-vdW-DF2 single point of a molecule in the DFT code, with a search for lower electronic states (2 atoms): 9 s on 8 vCPUs (AMD EPYC).", "RPBE single point of a molecule in the DFT code, with a search for lower electronic states (2 atoms): 6 s on 8 vCPUs (AMD EPYC).", "rev-vdW-DF2 single point, with a search for lower electronic states (64 atoms): 222 s on 16 vCPUs (Intel Xeon).", "RPBE single point, with a search for lower electronic states (64 atoms): 218 s on 16 vCPUs (Intel Xeon).", "rev-vdW-DF2 single points on 3 structures in the DFT code, with a search for lower electronic states (66 atoms): 619 s on 16 vCPUs (AMD EPYC).", "RPBE single points on 3 structures in the DFT code, with a search for lower electronic states (66 atoms): 512 s on 16 vCPUs (AMD EPYC).", "r²SCAN+rVV10 force constants by finite differences in the DFT code, 4 runs (64 to 66 atoms): 612 to 3,216 s each on 16 vCPUs (AMD EPYC, Intel Xeon).", "r²SCAN+rVV10 force constants by finite differences in the DFT code (2 atoms): 25 s on 8 vCPUs (AMD EPYC)."]}